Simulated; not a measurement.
{"material": "Hf0.5Zr0.5O2 with Sc on 6.25% of the cation sites and compensating vacancies on 1.56% of the O sites, as a (001) film at -2% biaxial strain", "wanted": "its permittivity, stiffness and piezoelectric constants", "series": ["Hf0.5Zr0.5O2 with 2 X on cation sites and 1 anion vacancy, in a cell of 32 formula units, as a (001) film at -2% strain: the element X changes", "Hf0.5Zr0.5O2 with 2 Sc on cation sites and 1 anion vacancy, in a cell of 32 formula units, as a (001) film: the strain changes", "Fluorite oxides with 2 Sc on cation sites and 1 anion vacancy, in a cell of 32 formula units, as a (001) film at -2% strain: the host changes", "Hf0.5Zr0.5O2 with 2n Sc on cation sites and n anion vacancies, in a cell of 32 formula units, as a (001) film at -2% strain: the number n changes"], "method": "Plane-wave PAW DFT in our DFT code, at 0 K, in a neutral periodic cell of 32 formula units, Hf15Zr15Sc2O63, with a smooth cutoff centred at 570 eV (510 in HSE06). Structures were searched with the learned potential PET-MAD, and relaxed on the forces of r²SCAN+rVV10. The cations are in one fixed quasi-random arrangement. Vacancies and guest anions are on the lowest sites that a search of each stress-free phase found. The search for the tetragonal phase leans against forms in which Hf and Zr lose their eighth bond, so such a form can lie lower. The film is a bulk cell with no surfaces, whose plane is held at this strain from the same composition's stress-free polar phase (positive is tensile). It can stretch and shear out of that plane. The other phases are clamped to that plane, each in the lowest of the orientations that fit it best. One that wasn't found may last in an orientation that fits less well. Values in r²SCAN, PBEsol and LDA are each relaxed again in that functional, on its own lattice. Gaps are between the last filled and the first empty level on four k-points that include Γ, after a search for lower electronic states, and HSE06's are on the r²SCAN+rVV10 structures. Optical permittivities and Born charges are by perturbation theory, on k-points that our DFT code refines. The ions' harmonic response, the stiffness and the Berry phases are by finite differences on the k-point (¼, ¼, ¼).", "definitions": "Permittivities are relative and at fixed strain, stiffnesses are at fixed field, and piezoelectric constants are the proper ones. All are those of one domain, with no part from moving walls, hopping defects or a change of phase. Axes 1, 2 and 3 are x, y and z, which lie along or near each cell's a, b and c. In the polar phase a is the long axis, and c points along the polarisation as counted from the fluorite structure. The tetragonal phase has a cell like the fluorite's, and its fourfold axis is that of its largest shift, which is usually a. d33f is along the normal of the film, with the plane across it clamped. A mean is a third of the trace. Stiffnesses are the slopes of the stress in the strained state, and C13 is that of σ3. The effective polar frequency is that at which one vibration with all the Born charges' strength would give the ions' part of the permittivity. The shifts are means along axis 3, for a field or a strain along it, and linearity is tested only there. Coordinations are Hoppe's effective ones.", "known_errors": ["Mean errors of r²SCAN+rVV10 against measurements at room temperature, with marks that were set beforehand: monoclinic and polar fluorites' static permittivity, 17% on 4 values (mark 25%); bulk yttria-stabilised zirconia's static permittivity, 21% on 4 values (mark 20%) and 44% on 1 change with doping, which misses; doped tetragonal and cubic films' static permittivity, 41% on 6 values (mark 25%), which misses; yttria-stabilised zirconia's optical permittivity, 9% on 1 value (mark 10%).", "For HfO2 and its alloys alone, the sizes were off by these amounts: static permittivity −31 to +145% (8 values).", "For ZrO2 and its alloys alone, the sizes were off by these amounts: static permittivity −11 to +27% (6 values); optical permittivity +9% (1 value).", "Laboratories differ by up to about half on these permittivities. Stiffnesses, piezoelectric constants, strained films and uncompensated vacancies weren't checked against measurements.", "Against denser k-meshes, in one or two doped cells, the semilocal permittivities, stiffnesses and e33 moved by 0.2% at most, and the shears' e by under 2%, but the one k-point splits tetragonal HfO2's two equal principal values by up to 6%.", "In 16 polar cells VASP, along our DFT code's patterns of shifts, differed on average by 2.9% in the ions' part of ε33, 3.7% in e33 and 0.6% in C33.", "In 3 doped hafnias, the standard deviation between two or three quasi-random arrangements was 0 to 2% in the monoclinic phase's mean static permittivity, 1 to 5% in the polar one's, 18 to 39% in the tetragonal one's and 7 to 43% in e33.", "In 5 doped zirconias, the standard deviation between two or three quasi-random arrangements was 0 to 1% in the monoclinic phase's mean static permittivity, 1 to 10% in the polar one's, 2 to 7% in the tetragonal one's and 3 to 32% in e33."], "doubts": ["Some of these results are doubtful; see the notes after them."], "phases": {"polar orthorhombic (Pca2₁)": {"mean_static_permittivity": {"r²SCAN+rVV10": 21.4, "r²SCAN": 21.8, "PBEsol": 22.6, "LDA": 21.6}, "static_permittivity_normal_to_the_film": {"r²SCAN+rVV10": 23.8, "r²SCAN": 24.2, "PBEsol": 24.7, "LDA": 23.8}, "static_permittivity_11_22_33": {"r²SCAN+rVV10": [18.5, 21.8, 23.8], "r²SCAN": [19.0, 22.3, 24.2], "PBEsol": [19.6, 23.4, 24.7], "LDA": [18.7, 22.4, 23.8]}, "mean_optical_permittivity": {"r²SCAN+rVV10": 4.86, "r²SCAN": 4.84, "PBEsol": 5.29, "LDA": 5.29}, "e33_C_per_m2": {"r²SCAN+rVV10": -0.7, "r²SCAN": -0.52, "PBEsol": -0.64, "LDA": -0.85}, "e31_C_per_m2": {"r²SCAN+rVV10": -0.57, "r²SCAN": -0.71, "PBEsol": -0.55, "LDA": -0.3}, "e32_C_per_m2": {"r²SCAN+rVV10": -1.6, "r²SCAN": -1.53, "PBEsol": -1.52, "LDA": -1.55}, "e15_C_per_m2": {"r²SCAN+rVV10": 0.0, "r²SCAN": -0.03, "PBEsol": 0.0, "LDA": 0.06}, "e24_C_per_m2": {"r²SCAN+rVV10": 0.81, "r²SCAN": 0.8, "PBEsol": 0.85, "LDA": 0.9}, "d33f_pm_per_V": {"r²SCAN+rVV10": -1.66, "r²SCAN": -1.22, "PBEsol": -1.58, "LDA": -1.99}, "C11_C22_C33_GPa": {"r²SCAN+rVV10": [443, 404, 425], "r²SCAN": [432, 404, 425], "PBEsol": [425, 388, 409], "LDA": [450, 406, 428]}, "C23_C13_C12_GPa": {"r²SCAN+rVV10": [152, 141, 201], "r²SCAN": [151, 134, 193], "PBEsol": [149, 139, 195], "LDA": [159, 154, 214]}, "C44_C55_C66_GPa": {"r²SCAN+rVV10": [89, 97, 138], "r²SCAN": [88, 93, 135], "PBEsol": [82, 91, 131], "LDA": [85, 97, 138]}, "gap_eV": {"r²SCAN+rVV10": 3.88, "r²SCAN": 3.96, "PBEsol": 3.48, "LDA": 3.44, "HSE06": 5.03}, "lattice_constants_A": {"r²SCAN+rVV10": [5.136, 4.939, 5.142], "r²SCAN": [5.152, 4.95, 5.154], "PBEsol": [5.128, 4.933, 5.136], "LDA": [5.083, 4.896, 5.097]}, "what_explains_them_in_r²SCAN+rVV10": {"angles_deg": [89.8, 89.8, 90.0], "volume_per_cation_site_A3": 32.61, "density_g_per_cm3": 8.185, "by_element": {"Sc": {"coordination": 6.3, "bond_A": 2.119, "bader_charge_e": 2.11, "mean_born_charge_e": 3.93, "shift_against_O_pm_per_MV_per_cm": 0.93, "shift_against_O_pm_per_percent_of_strain": -0.85}, "Hf": {"coordination": 6.7, "bond_A": 2.113, "bader_charge_e": 2.72, "mean_born_charge_e": 5.22, "shift_against_O_pm_per_MV_per_cm": 0.73, "shift_against_O_pm_per_percent_of_strain": -0.69}, "Zr": {"coordination": 6.7, "bond_A": 2.126, "bader_charge_e": 2.68, "mean_born_charge_e": 5.32, "shift_against_O_pm_per_MV_per_cm": 0.79, "shift_against_O_pm_per_percent_of_strain": -0.7}, "O": {"coordination": 3.4, "bond_A": 2.118, "bader_charge_e": -1.35, "mean_born_charge_e": -2.63}}, "mean_stress_in_the_plane_GPa": -9.9, "anions'_mean_polar_shift_A": 0.285, "vacancies'_and_guest_anions'_sites": [{"what": "anion vacancy", "bonded_sites": ["Hf", "Sc", "Zr"], "nearest_dopant_A": 2.0}], "effective_polar_frequency_per_cm": 325, "ions'_part_of_the_permittivity_33": {"linear": 19.0, "between fields of ±1 MV/cm": 19.0}, "with_the_ions_clamped": {"e33_C_per_m2": 0.65, "C33_GPa": 454}, "ions'_part_of_e33_C_per_m2": {"linear": -1.35, "between strains of ±0.5%": -1.35}}}, "tetragonal (P4₂/nmc)": {"orientation": "It has its fourfold axis in the film's plane.", "mean_static_permittivity": {"r²SCAN+rVV10": 40.1, "r²SCAN": 45.4, "PBEsol": 43.4, "LDA": 36.4}, "static_permittivity_normal_to_the_film": {"r²SCAN+rVV10": 54.5, "r²SCAN": 63.5, "PBEsol": 59.3, "LDA": 47.3}, "static_permittivity's_principal_values": {"r²SCAN+rVV10": [18.8, 45.3, 56.1], "r²SCAN": [18.8, 52.7, 64.7], "PBEsol": [20.2, 48.8, 61.4], "LDA": [20.3, 40.1, 48.7]}, "mean_optical_permittivity": {"r²SCAN+rVV10": 4.93, "r²SCAN": 4.9, "PBEsol": 5.37, "LDA": 5.39}, "gap_eV": {"r²SCAN+rVV10": 4.5, "r²SCAN": 4.53, "PBEsol": 4.02, "LDA": 3.97, "HSE06": 5.65}, "lattice_constants_A": {"r²SCAN+rVV10": [5.136, 4.939, 5.1], "r²SCAN": [5.152, 4.95, 5.113], "PBEsol": [5.128, 4.933, 5.092], "LDA": [5.083, 4.896, 5.048]}, "share_of_Hf_and_Zr_with_eight_bonds_of_those_that_vacancies_allow": {"r²SCAN+rVV10": 1.0, "r²SCAN": 1.0, "PBEsol": 1.0, "LDA": 1.0}, "what_explains_them_in_r²SCAN+rVV10": {"angles_deg": [90.4, 90.1, 90.0], "volume_per_cation_site_A3": 32.34, "density_g_per_cm3": 8.252, "by_element": {"Sc": {"coordination": 6.6, "bond_A": 2.147, "bader_charge_e": 2.12, "mean_born_charge_e": 3.98, "shift_against_O_pm_per_MV_per_cm": 2.34}, "Hf": {"coordination": 6.8, "bond_A": 2.129, "bader_charge_e": 2.73, "mean_born_charge_e": 5.31, "shift_against_O_pm_per_MV_per_cm": 1.91}, "Zr": {"coordination": 7.0, "bond_A": 2.153, "bader_charge_e": 2.7, "mean_born_charge_e": 5.42, "shift_against_O_pm_per_MV_per_cm": 1.76}, "O": {"coordination": 3.5, "bond_A": 2.142, "bader_charge_e": -1.36, "mean_born_charge_e": -2.68}}, "mean_stress_in_the_plane_GPa": -7.7, "anions'_mean_tetragonal_shift_along_a_b_c_A": [0.22, 0.0, 0.01], "vacancies'_and_guest_anions'_sites": [{"what": "anion vacancy", "bonded_sites": ["Hf", "Hf", "Sc", "Zr"], "nearest_dopant_A": 2.0}], "effective_polar_frequency_per_cm": 225, "ions'_part_of_the_permittivity_33": {"linear": 49.4, "between fields of ±1 MV/cm": 49.3}}}, "monoclinic (P2₁/c)": {"orientation": "It has its long axis (when stress-free) along the film's normal and its twofold axis in the film's plane.", "mean_static_permittivity": {"r²SCAN+rVV10": 17.3, "r²SCAN": 17.7, "PBEsol": 18.2, "LDA": 17.4}, "static_permittivity_normal_to_the_film": {"r²SCAN+rVV10": 15.2, "r²SCAN": 15.5, "PBEsol": 15.8, "LDA": 15.0}, "static_permittivity's_principal_values": {"r²SCAN+rVV10": [14.9, 18.3, 18.9], "r²SCAN": [15.1, 18.7, 19.2], "PBEsol": [15.5, 19.2, 20.0], "LDA": [14.8, 18.2, 19.1]}, "mean_optical_permittivity": {"r²SCAN+rVV10": 4.72, "r²SCAN": 4.69, "PBEsol": 5.12, "LDA": 5.13}, "gap_eV": {"r²SCAN+rVV10": 4.03, "r²SCAN": 4.09, "PBEsol": 3.6, "LDA": 3.54, "HSE06": 5.18}, "lattice_constants_A": {"r²SCAN+rVV10": [5.136, 4.939, 5.355], "r²SCAN": [5.152, 4.95, 5.384], "PBEsol": [5.128, 4.933, 5.364], "LDA": [5.083, 4.896, 5.312]}, "what_explains_them_in_r²SCAN+rVV10": {"angles_deg": [98.0, 90.0, 90.0], "volume_per_cation_site_A3": 33.63, "density_g_per_cm3": 7.937, "by_element": {"Sc": {"coordination": 6.1, "bond_A": 2.109, "bader_charge_e": 2.1, "mean_born_charge_e": 3.9, "shift_against_O_pm_per_MV_per_cm": 0.47}, "Hf": {"coordination": 6.6, "bond_A": 2.106, "bader_charge_e": 2.71, "mean_born_charge_e": 5.15, "shift_against_O_pm_per_MV_per_cm": 0.41}, "Zr": {"coordination": 6.6, "bond_A": 2.118, "bader_charge_e": 2.67, "mean_born_charge_e": 5.25, "shift_against_O_pm_per_MV_per_cm": 0.42}, "O": {"coordination": 3.4, "bond_A": 2.112, "bader_charge_e": -1.35, "mean_born_charge_e": -2.6}}, "mean_stress_in_the_plane_GPa": -9.7, "vacancies'_and_guest_anions'_sites": [{"what": "anion vacancy", "bonded_sites": ["Hf", "Sc", "Zr"], "nearest_dopant_A": 2.0}], "effective_polar_frequency_per_cm": 367, "ions'_part_of_the_permittivity_33": {"linear": 10.6, "between fields of ±1 MV/cm": 10.6}}}}, "changes": {"from": "Hf0.5Zr0.5O2 with Sc on 6.25% of the cation sites and compensating vacancies on 1.56% of the O sites, as a (001) film at 0% biaxial strain", "the polar phase's static permittivity normal to the film": {"r²SCAN+rVV10": -0.5, "r²SCAN": -0.8, "PBEsol": -0.5, "LDA": 0.1, "methods_agree_on_the_sign": "too close to tell"}, "the polar phase's e33, in C/m²": {"r²SCAN+rVV10": 0.61, "r²SCAN": 0.66, "PBEsol": 0.62, "LDA": 0.58, "methods_agree_on_the_sign": "yes"}, "the polar phase's d33 with its plane clamped, in pm/V": {"r²SCAN+rVV10": 1.7, "r²SCAN": 1.77, "PBEsol": 1.76, "LDA": 1.67, "methods_agree_on_the_sign": "yes"}, "the tetragonal phase's static permittivity normal to the film, with its fourfold axis in the film's plane": {"r²SCAN+rVV10": -24.3, "r²SCAN": -117.7, "PBEsol": -26.5, "LDA": -15.7, "methods_agree_on_the_sign": "yes"}, "the monoclinic phase's static permittivity normal to the film, with its long axis (when stress-free) along the film's normal and its twofold axis in the film's plane": {"r²SCAN+rVV10": -0.3, "r²SCAN": -0.4, "PBEsol": -0.4, "LDA": -0.3, "methods_agree_on_the_sign": "yes"}}, "r²SCAN+rVV10_structure_of_the_polar_phase": {"cell_A": [[10.272, 0.0, 0.0], [0.0, 9.878, 0.0], [0.035, 0.035, 10.284]], "fractional_positions": {"Sc": "0.9845 0.9939 0.9981; 0.7741 0.4721 0.7398", "Hf": "0.9825 0.9893 0.5029; 0.0179 0.7617 0.2514; 0.9834 0.4903 0.4987; 0.0174 0.2578 0.7508; 0.7342 0.7574 0.4999; 0.7337 0.2582 0.4993; 0.4997 0.7647 0.7391; 0.5155 0.7600 0.2490; 0.4869 0.4905 0.0015; 0.4853 0.4885 0.5020; 0.5189 0.2618 0.7518; 0.2663 0.9895 0.2475; 0.2309 0.7616 0.0014; 0.2301 0.7593 0.4988; 0.2324 0.2602 0.0018", "Zr": "0.0131 0.7588 0.7546; 0.9817 0.4911 0.9988; 0.0177 0.2573 0.2476; 0.7663 0.9883 0.7502; 0.7691 0.9930 0.2529; 0.7433 0.7658 0.0155; 0.7668 0.4907 0.2533; 0.7365 0.2591 0.0014; 0.4849 0.9905 0.9950; 0.4839 0.9940 0.4969; 0.5154 0.2601 0.2497; 0.2598 0.9934 0.7502; 0.2680 0.4895 0.7511; 0.2666 0.4919 0.2497; 0.2329 0.2594 0.4995", "O": "0.8651 0.8542 0.8780; 0.8782 0.8486 0.6261; 0.8711 0.8517 0.3782; 0.8822 0.8539 0.1313; 0.9079 0.5984 0.8255; 0.8162 0.5854 0.5637; 0.9369 0.5884 0.3186; 0.8146 0.5886 0.0726; 0.8747 0.3461 0.8737; 0.8826 0.3478 0.6230; 0.8692 0.3522 0.3755; 0.8820 0.3559 0.1251; 0.9359 0.0844 0.8078; 0.8121 0.0839 0.5651; 0.9367 0.0880 0.3233; 0.8167 0.0901 0.0726; 0.6200 0.8606 0.8700; 0.6273 0.8942 0.6241; 0.6186 0.8942 0.3746; 0.6313 0.9005 0.1252; 0.5724 0.6548 0.5815; 0.6848 0.6635 0.3193; 0.5705 0.6606 0.0689; 0.6241 0.4021 0.8740; 0.6310 0.3914 0.6237; 0.6190 0.3969 0.3766; 0.6313 0.3964 0.1259; 0.6807 0.1550 0.8241; 0.5645 0.1615 0.5698; 0.6844 0.1629 0.3201; 0.5638 0.1620 0.0660; 0.3631 0.8529 0.8712; 0.3751 0.8554 0.6199; 0.3677 0.8517 0.3720; 0.3832 0.8527 0.1216; 0.4469 0.5899 0.8198; 0.3209 0.5929 0.5723; 0.4369 0.5895 0.3217; 0.3184 0.5904 0.0670; 0.3728 0.3530 0.8755; 0.3825 0.3530 0.6257; 0.3702 0.3549 0.3760; 0.3808 0.3534 0.1243; 0.4382 0.0828 0.8113; 0.3131 0.0876 0.5649; 0.4361 0.0864 0.3147; 0.3174 0.0866 0.0640; 0.1172 0.8952 0.8756; 0.1280 0.8952 0.6249; 0.1193 0.8986 0.3763; 0.1336 0.8944 0.1276; 0.1809 0.6574 0.8216; 0.0666 0.6590 0.5705; 0.1852 0.6625 0.3204; 0.0644 0.6619 0.0698; 0.1198 0.3983 0.8744; 0.1315 0.3978 0.6255; 0.1189 0.3967 0.3742; 0.1324 0.3990 0.1239; 0.1878 0.1661 0.8188; 0.0651 0.1606 0.5686; 0.1883 0.1624 0.3148; 0.0679 0.1633 0.0676"}}, "notes_on_the_results": {"doubts": ["The methods disagree widely on the polar phase's e33, in C/m²: from -0.85 to -0.52."]}, "run_times": ["one phase's search with PET-MAD, and its r²SCAN+rVV10 relaxations in our DFT code, 3 runs (95 atoms): 752 to 953 s each on 4 vCPUs (AMD EPYC).", "one phase's search with PET-MAD, and its r²SCAN+rVV10 relaxations in our DFT code, 3 runs (95 atoms): 1,273 to 1,340 s each on 8 vCPUs (AMD EPYC).", "one phase's r²SCAN+rVV10 relaxations in our DFT code as a clamped film, with starts and steps from PET-MAD, 3 runs (95 atoms): 206 to 514 s each on 8 vCPUs (AMD EPYC).", "r²SCAN+rVV10 relaxations and responses to fields and strains, for 3 phases, in our DFT code (95 atoms): 4,663 s on 16 vCPUs (Intel Xeon).", "the phases relaxed again in r²SCAN, in our DFT code, with steps from PET-MAD (95 atoms): 224 s on 8 vCPUs (AMD EPYC).", "r²SCAN relaxations and responses to fields and strains, for 3 phases, in our DFT code (95 atoms): 1,909 s on 16 vCPUs (AMD EPYC).", "the phases relaxed again in PBEsol, in our DFT code, with steps from PET-MAD (95 atoms): 169 s on 8 vCPUs (AMD EPYC).", "PBEsol relaxations and responses to fields and strains, for 3 phases, in our DFT code (95 atoms): 1,114 s on 16 vCPUs (AMD EPYC).", "the phases relaxed again in LDA, in our DFT code, with steps from PET-MAD (95 atoms): 228 s on 8 vCPUs (AMD EPYC).", "LDA relaxations and responses to fields and strains, for 3 phases, in our DFT code (95 atoms): 1,519 s on 16 vCPUs (AMD EPYC).", "HSE06 single points in our DFT code, with a search for lower electronic states (95 atoms): 27 s on one H200."]}